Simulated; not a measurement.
{"formula": "Pu(HPO3)2", "space_group": "P-3m1", "property": "vacancy", "of": {"defect": "Pu vacancy", "charge": 0}, "method": {"name": "r²SCAN+rVV10 supercell, relaxed in a fixed cell", "program": "dft", "known_error": "In 25 pure metals the vacancy's energy was 0.3 eV from the measured one on average and up to 1.1 eV off, and five vacancies other than O's in compounds with a gap were 0.2 to 1.1 eV too low; no alloy or metallic compound was checked, and of magnetic compounds only two oxides, whose O vacancies were 0.3 and 0.9 eV too high."}, "notes": ["Only the neutral defect was calculated, though in a crystal with a gap a charged one may cost less.", "The values leave out spin–orbit coupling.", "The remaining notes are on the crystal's structure and ground state.", "A partly filled 5f shell has several states in r²SCAN, and a calculation can end in one that is up to 0.1 eV per atom above the lowest, with another gap and another ranking of the magnetic orders.", "r²SCAN puts the filled 5f levels of plutonium too high and the empty ones too low, so the real gap may be much wider than r²SCAN's, as it was by 1.5 to 2 eV in our tests of three dioxides.", "With spin–orbit coupling a gap in r²SCAN+rVV10 is usually too narrow, so it needn't be nearer the real one than the gap without.", "r²SCAN+rVV10 can choose the wrong magnetic order, or give one to a crystal that really has none."], "caution": "The crystal's structure or ground state is in some doubt; see the notes after the results.", "values": {"formation_energy_with_its_atom_put_in_its_element_eV": null, "element_as": null, "change_of_net_moment_muB": null}, "structure": {"cell": {"a": 5.716, "c": 5.206}, "sites": [["Pu", "1a", 0, 0, 0], ["H", "2d", "1/3", "2/3", 0.5894], ["P", "2d", "1/3", "2/3", 0.321], ["O", "6i", 0.1859, 0.8141, 0.2368]], "relaxed_in": "r²SCAN+rVV10", "starting_structure": "a calculated one, made by putting other elements into a structure from the Materials Project or the Crystallography Open Database and relaxing it with the learned potential PET-OMat"}, "ground_state": {"method": "r²SCAN+rVV10", "program": "dft", "energy_above_hull_meV_per_atom": 88, "magnetic_order": "antiferromagnetic", "kind_of_order_is_decided_in_this_method": false}, "notes_on_the_results": {"notes": ["Its energy isn't settled. With the atom put back, the supercell doesn't return to the crystal's state, but stays 1.45 eV above it. In a supercell of 66 atoms that repeats every 10.0 Å, the calculation gave 17.20 eV for the vacancy, against distorted δ-Pu (space group C2/m, not its usual form, antiferromagnetic in r²SCAN+rVV10, unlike the real metal). Relaxed again without the vacancy, the supercell stays 1.45 eV above the undistorted crystal, so the vacancy is set against the undistorted one, with only 0.05 eV taken off for that. The cell's net moment changed by 2.00 μB. A lone vacancy's energy in this crystal may be very different, so nothing here counts as a value. A learned potential (PET-OMat) finds the crystal itself ready to distort, which may be its own error, so DFT started from the undistorted crystal. There was no general search for other minima, and one may be lower. Six further starting structures for DFT had a new bond between two of the vacancy's anions, or one anion moved into the empty site. One of the first kind gave the lowest form.", "The remaining notes are on the crystal's structure and ground state.", "The crystal's relaxation moved far from the starting structure.", "The ground state's moments on plutonium are the spins alone, without the orbital moments that spin–orbit coupling brings. The real moments on plutonium, and their order, may be quite different, or they may vanish.", "The magnetic order is undecided, since the lowest states are too close to rank with confidence.", "The gap depends on the order: in r²SCAN+rVV10 and on the same k-points, another state, with a net moment of 4.0 μB per formula unit, has a gap that is 0.30 eV narrower.", "In its magnetic order, a distortion strains the crystal by up to 1.6% and shifts atoms by up to 0.08 Å, which is averaged out in the structure that is given."]}, "run_times": {"this_property": ["The learned potential PET-OMat, relaxations of a supercell with a vacancy (65 atoms, 1 defect position): 2.1 min on 16 vCPUs (AMD EPYC).", "r²SCAN+rVV10 relaxation in a fixed cell, 5 runs (65 atoms, 8 k-points, spin-polarised): from 40 min (32 steps) to 89 min (36 steps) on 16 vCPUs, summing to 5.9 h.", "r²SCAN+rVV10 relaxation in a fixed cell, 4 runs (8 k-points, spin-polarised): from 86 min (65 atoms, 24 steps) to 3.0 h (65 atoms, 51 steps) on 32 vCPUs (Intel Xeon), summing to 9.1 h.", "r²SCAN+rVV10 single point, 6 runs (spin-polarised): from 50 s (22 atoms, 48 k-points) to 24 min (65 atoms, 16 k-points) on 16 vCPUs, summing to 75 min.", "r²SCAN+rVV10 single point (22 atoms, 24 k-points, spin-polarised): 1.8 min on 4 vCPUs (Intel Xeon).", "r²SCAN+rVV10 relaxation in a fixed cell, with its SCF unconverged, 5 runs (8 k-points, spin-polarised): from 8.1 min to 17 min (both of those: 65 atoms) on 16 vCPUs (Intel Xeon), summing to 65 min.", "r²SCAN+rVV10 relaxation in a fixed cell, with its SCF unconverged (65 atoms, 8 k-points, spin-polarised): 13 min on 32 vCPUs (Intel Xeon).", "r²SCAN+rVV10 single point, with its SCF unconverged (66 atoms, 16 k-points, spin-polarised): 15 min on 16 vCPUs (Intel Xeon).", "Together these used 434 vCPU-hours.", "Its runs, timed or not, include those on the perfect crystal, but not any shared ones behind its element's energy."]}}